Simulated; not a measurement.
{"formula": "HoCo4B4", "space_group": "P4_2/nmc", "property": "magnetic moments under pressure", "method": {"name": "r²SCAN, from cells of slightly less and more volume with the shape and atoms relaxed, at 0 K", "program": "our DFT code", "known_error": "In our tests of r²SCAN on three strongly magnetic metals, the net moment's fall with pressure was within 12% of the measured one in two of them, but three times too small in YFe₂, and in 29 crystals whose d ln m/d ln V was 1 or more, another meta-GGA found no magnetic order in half, and typically differed by a factor of two in the rest; none of those tests used our PAW files with 4f in the core."}, "notes": ["The remaining notes are on the crystal's structure and ground state.", "A real form can lie above another if it is made at high pressure or temperature. DFT can also misrank two forms, as r²SCAN puts rutile above anatase, and hcp Co above bcc.", "Ho is calculated as trivalent, with its 4f electrons held in the core, so their moment and levels are left out. Its PAW file is pslibrary's, regenerated with an added f projector that was set by agreement with VASP.", "r²SCAN puts the magnetic metals Cr, Fe and Co too low in energy beside many of their compounds, so one that has been made can seem unstable, most of all where that element is among its competing phases.", "r²SCAN can give a metal moments that are too large, or that the real one lacks, and can choose the wrong order."], "caution": "The crystal's structure or ground state is in some doubt; see the notes after the results.", "structure": {"origin_choice": 2, "cell": {"a": 4.982, "c": 6.907}, "sites": [["Ho", "2a", 0.75, 0.25, 0.75], ["Co", "8g", 0.25, 0.5044, 0.6153], ["B", "8g", 0.25, 0.0743, 0.9099]], "relaxed_in": "r²SCAN", "starting_structure": "a calculated one from the Materials Project"}, "values": {"log_moment_slope_with_log_volume": 2.47, "hydrostatic_bulk_modulus_GPa": 238}, "ground_state": {"method": "r²SCAN", "program": "our DFT code", "energy_above_hull_meV_per_atom": 8, "magnetic_order_without_4f_moments": "antiferromagnetic", "kind_of_order_is_decided_in_this_method": false}, "notes_on_the_results": {"notes": ["With 2% less and more volume (steps of 0.02 in ln V), and the shape and atoms relaxed, in the same magnetic order, the pressure changes by +4.97 and −4.56 GPa, which is a bulk modulus of 238 GPa. Each 1% of volume changes a by 0.34% and c by 0.33%.", "The integral of the spin density's size, which is 0.33 μB per atom, changes by −4.91% when squeezed and by +4.96% when stretched, so d ln m/d ln V is 2.47.", "The remaining notes are on the crystal's structure and ground state.", "The crystal lies 8 meV per atom above another structure of this formula, one built by analogy with a form of SmCo₄B₄, in space group P4_2/n.", "The magnetic order is undecided, since the lowest states are too close to rank with confidence.", "In its magnetic order, a distortion shifts atoms by up to 0.01 Å, which is averaged out in the structure that is given."]}, "run_times": {"this_property": ["Our DFT code, r²SCAN relaxation in a fixed cell, 5 runs (36 atoms, 245 k-points, spin-polarised): from 57 s (1 step) to 2.1 min (3 steps) on 16 vCPUs (AMD EPYC), summing to 6.7 min."]}}